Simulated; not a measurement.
{"formula": "Fe3(P2O7)2", "space_group": "P1", "property": "orbital make-up of the electronic states", "method": {"name": "r²SCAN+U (U = 2.5 eV on Fe), with Löwdin's projections of the states", "program": "our DFT code", "known_error": "In our tests on eleven compounds of Cr to Ni, VASP's U, which acts on other orbitals than our DFT code's, gave the d states 1 to 9 points more of the valence edge, in one made the lowest empty state another band's, and moved the d states' centre up by up to 0.4 eV and the anion's p down by up to 0.6 in the five where those were compared, while another choice of orbitals often changes a share by 10 to 60% of itself."}, "notes": ["Our DFT code projects the states on free atoms' orbitals, made orthogonal by Löwdin's method, and our own script averages over energy, so counts and shares are approximate.", "A shell's centre is the mean energy of the middle 80% of its filled states, over all its element's atoms, and its marks are the means around their 10% and 90% points. Its count includes its share of the bonds, so a formally empty shell has one too.", "What a shell has below the lowest energy that is counted, as in the 2s bands of N, O and F, is left out, so its count can be short.", "Energies are from the valence-band top, and states are counted down to −12 eV. A shell may have gaps between its marks, so its centre is a mean and needn't be a level. Weight in a distant band can pull a mark far out, and the centre too.", "The U lowers the filled states of the shell that it acts on and raises the empty ones, so these figures depend on its size.", "The shares of the highest filled and the lowest empty state are means over any states that are degenerate with them. Those within 0.3 eV can differ, since a flatter band nearby can outweigh that state.", "The rest of the states lies in shells that aren't named, such as most elements' outer s, or in no orbital, as between the atoms. Most metals' empty p shells aren't projected on, so their neighbours' counts and shares take in part of that weight.", "The remaining notes are on the crystal's structure and ground state.", "In our tests on oxides, the gap in r²SCAN with a U missed measured ones by 0.5 eV on average, and was about as often too wide as too narrow.", "r²SCAN+U can choose the wrong magnetic order, or give one to a crystal that really has none."], "caution": "The crystal's structure or ground state is in some doubt; see the notes after the results.", "structure": {"cell": {"a": 5.681, "b": 6.848, "c": 7.592, "alpha": 81.96, "beta": 76.3, "gamma": 75.02}, "sites": [["Fe", "1a", 0, 0, 0], ["Fe", "1a", 0.1311, 0.5567, 0.2831], ["Fe", "1a", 0.4815, 0.9484, 0.6693], ["P", "1a", 0.0339, 0.8066, 0.6539], ["P", "1a", 0.4548, 0.1847, 0.0183], ["P", "1a", 0.5825, 0.7952, 0.2574], ["P", "1a", 0.8662, 0.1773, 0.427], ["O", "1a", 0.0447, 0.0299, 0.5552], ["O", "1a", 0.1197, 0.6518, 0.518], ["O", "1a", 0.2055, 0.7977, 0.7858], ["O", "1a", 0.2849, 0.3756, 0.0931], ["O", "1a", 0.3276, 0.097, 0.898], ["O", "1a", 0.4301, 0.6762, 0.1968], ["O", "1a", 0.479, 0.0268, 0.1939], ["O", "1a", 0.5579, 0.7917, 0.4602], ["O", "1a", 0.5995, 0.1749, 0.5292], ["O", "1a", 0.7155, 0.1961, 0.9228], ["O", "1a", 0.7694, 0.814, 0.7617], ["O", "1a", 0.864, 0.7367, 0.1642], ["O", "1a", 0.9229, 0.382, 0.4213], ["O", "1a", 0.9404, 0.0867, 0.2494]], "relaxed_in": "r²SCAN+U (U = 2.5 eV on Fe)", "starting_structure": "a calculated one from the Alexandria database"}, "values": {"filled_shells": {"Fe 3d": {"electrons_per_atom": 5.8, "centre_eV": -6.08, "lower_mark_eV": -9.1, "upper_mark_eV": -1.8}, "P 3p": {"electrons_per_atom": 1.0, "centre_eV": -6.94, "lower_mark_eV": -9.9, "upper_mark_eV": -3.8}, "O 2p": {"electrons_per_atom": 5.0, "centre_eV": -4.66, "lower_mark_eV": -8.4, "upper_mark_eV": -2.3}}, "shares_within_0.3_eV_of_the_valence_band_top_percent": {"Fe 3d": 88, "O 2p": 10, "P 3p": 1, "the rest": 1}, "shares_within_0.3_eV_of_the_conduction_band_bottom_percent": {"Fe 3d": 88, "O 2p": 9, "P 3p": 1, "the rest": 2}, "shares_of_the_highest_filled_state_percent": {"Fe 3d": 88, "O 2p": 11, "P 3p": 1, "the rest": 1}, "shares_of_the_lowest_empty_state_percent": {"Fe 3d": 89, "O 2p": 8, "P 3p": 1, "the rest": 2}, "other_spins_edge_below_the_valence_band_top_eV": 1.43, "other_spins_edge_above_the_conduction_band_bottom_eV": 0.07, "top_and_bottom_have_opposite_spins": true}, "ground_state": {"method": "r²SCAN+U", "program": "our DFT code", "energy_above_hull_meV_per_atom": 70, "magnetic_order": "ferrimagnetic", "kind_of_order_is_decided_in_this_method": false}, "notes_on_the_results": {"notes": ["The remaining notes are on the crystal's structure and ground state.", "The crystal lies 70 meV per atom above another structure of this formula, one from the Materials Project in space group Pnma.", "The magnetic order is undecided, since the lowest states are too close to rank with confidence.", "The electrons with a U may settle in several states, and this is the lowest that a search found in this cell."]}, "run_times": {"this_property": ["Our DFT code, r²SCAN+U single point with density of states (21 atoms, 120 k-points, 792-point k-mesh for the density of states, spin-polarised): 5.6 min on 16 vCPUs (AMD EPYC)."]}}